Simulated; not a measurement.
{"formula": "La3Cu4Zn4", "space_group": "Immm", "property": "orbital make-up of the electronic states", "method": {"name": "r²SCAN, with Löwdin's projections of the states", "program": "our DFT code", "known_error": "In our tests on 61 crystals, our DFT code and VASP agreed within 0.05 eV on a centre and 1 point on a share nine times in ten, but another choice of orbitals often changes a share by 10 to 60% of itself, and typically moves a centre by 0.1 eV, or by 0.3 for an early metal's d and 0.7 for a metal's p."}, "notes": ["Our DFT code projects the states on free atoms' orbitals, made orthogonal by Löwdin's method, and our own script averages over energy, so counts and shares are approximate.", "A shell's centre is the mean energy of the middle 80% of its filled states, over all its element's atoms, and its marks are the means around their 10% and 90% points. Its count includes its share of the bonds, so a formally empty shell has one too.", "In our tests against measurement (in arXiv:1505.05245 and arXiv:2007.11150), r²SCAN put the d states of Zn and Cd 1.6 to 3.2 eV too high.", "Energies are from the Fermi level, and states are counted down to −12 eV, or −17 for La 5d and Zn 3d. A shell may have gaps between its marks, so its centre is a mean and needn't be a level. Weight in a distant band can pull a mark far out, and the centre too.", "Densities of states are of both spins, and are converged to about 5%, except beside narrow peaks and in dips. Those at the Fermi level are averaged over about 0.1 eV, so beside a steep edge they take in its tail.", "The rest of the states lies in shells that aren't named, such as most elements' outer s, or in no orbital, as between the atoms. Most metals' empty p shells aren't projected on, so their neighbours' counts and shares take in part of that weight.", "The d shell of La is wide enough to take in part of the neighbours' states, so its weight in the filled states and at the Fermi level can be too high.", "The f shell of La is empty in the free atom, so its count is mixed in from other states, and its weight in the filled states and at the Fermi level depends much on the projection."], "caution": "The crystal's structure or ground state is in some doubt; see the notes after the results.", "values": {"filled_shells": {"La 5d": {"electrons_per_atom": 2.7, "centre_eV": -2.2, "lower_mark_eV": -5.3, "upper_mark_eV": -0.2}, "La 4f": {"electrons_per_atom": 0.2, "centre_eV": -1.53, "lower_mark_eV": -4.2, "upper_mark_eV": -0.1}, "Cu 3d": {"electrons_per_atom": 9.7, "centre_eV": -3.26, "lower_mark_eV": -3.8, "upper_mark_eV": -2.8}, "Zn 3d": {"electrons_per_atom": 9.9, "centre_eV": -7.36, "lower_mark_eV": -7.6, "upper_mark_eV": -7.1}}, "states_at_the_fermi_level_per_eV_per_atom": 0.64, "mean_states_per_eV_per_atom_in_ranges_from_the_fermi_level": {"−1.5 to 0 eV": 0.48, "−0.3 to 0 eV": 0.65, "0 to 0.3 eV": 0.71, "0 to 1.5 eV": 0.65}, "shares_at_the_fermi_level_percent": {"La 5d": 54, "La 4f": 6, "Cu 3d": 5, "Zn 3d": 1, "the rest": 35}, "states_at_the_fermi_level_per_eV_per_atom_of_its_element": {"La 5d": 1.27, "La 4f": 0.14, "Cu 3d": 0.08, "Zn 3d": 0.01}}, "structure": {"cell": {"a": 4.273, "b": 7.107, "c": 14.139}, "sites": [["La", "2a", 0, 0, 0], ["La", "4j", 0.5, 0, 0.3676], ["Cu", "4h", 0, 0.18, 0.5], ["Cu", "4i", 0, 0, 0.2155], ["Zn", "8l", 0, 0.3161, 0.331]], "relaxed_in": "r²SCAN", "starting_structure": "a calculated one from the Alexandria database"}, "ground_state": {"method": "r²SCAN", "program": "our DFT code", "energy_above_hull_meV_per_atom": 43, "magnetic_order": "none"}, "notes_on_the_results": {"notes": ["Within 1.5 eV of the Fermi level the density of states, per eV and atom and averaged over about 0.1 eV, is highest (0.89) at +0.40 eV. It stays above half of that from −0.58 to +1.03 eV. Within 1.5 eV of the Fermi level it is lowest (0.29) at the lower end of that range.", "The remaining notes are on the crystal's structure and ground state.", "Another structure of this formula, one from Alexandria in space group Immm too but with its atoms arranged differently, lies 13 meV per atom below the crystal."]}, "run_times": {"this_property": ["Our DFT code, r²SCAN single point with density of states (11 atoms, 9×9×9 k-mesh, 16×16×16 k-mesh for the density of states): 1.9 min on 16 vCPUs (Intel Xeon)."]}}